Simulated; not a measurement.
{"formula": "Zr2VMnGe2", "space_group": "P-4m2", "property": "relaxed structure and formation energy", "method": {"name": "r²SCAN", "program": "dft", "known_error": "On magnetic metals in our tests, it missed measured formation enthalpies by 0.08 eV per atom and volumes by 2% on average. Its competing phases and elements may have used any of our builds. Put on one zero, their energies agreed within 0.13 meV per atom in nine of ten, but about one magnetic run in fifty ended in another state."}, "notes": ["A learned potential took the relaxation's first steps, and DFT finished it. No distortion of lower symmetry was looked for, except any that an order of spins or orbitals brings, so the crystal may be unstable against one.", "The hull is built from a list of measured and predicted phases of these elements, in the same method. Most of those were relaxed by a learned potential and then loosely by DFT, which in a few left the potential's cell as it was.", "In our tests the cohesive energies of 22 transition metals missed by 0.4 eV per atom on average, and a compound carries its elements' errors in proportion.", "The states at the Fermi level are averaged over about 0.1 eV.", "Our list of phases has no other structure of this formula, so none was compared.", "r²SCAN can give a metal moments that are too large, or that the real one lacks, and can choose the wrong order."], "structure": {"cell": {"a": 3.785, "c": 7.194}, "sites": [["Zr", "2g", 0, 0.5, 0.3564], ["V", "1a", 0, 0, 0], ["Mn", "1b", 0.5, 0.5, 0], ["Ge", "2g", 0, 0.5, 0.7494]], "relaxed_in": "r²SCAN", "before_relaxation": {"source": "a calculated one from the Open Quantum Materials Database", "space_group": "P-4m2", "cell": {"a": 3.753, "c": 7.135}, "sites": [["Zr", "2g", 0, 0.5, 0.3519], ["V", "1a", 0, 0, 0], ["Mn", "1b", 0.5, 0.5, 0], ["Ge", "2g", 0, 0.5, 0.7537]]}}, "values": {"formation_energy_eV_per_atom": -0.718, "energy_above_hull_meV_per_atom": 15, "cohesive_energy_eV_per_atom": 5.22, "band_gap_eV": 0.0, "states_at_fermi_level_per_eV_per_atom": 0.32, "unenhanced_sommerfeld_coefficient_mJ_per_K2_per_mol_of_atoms": 0.77, "density_g_per_cm3": 6.99, "volume_Å3_per_atom": 17.17, "magnetic_order": "antiferromagnetic", "kind_of_order_is_decided_in_this_method": true, "net_moment_μB_per_formula_unit": 0.0, "dimensions_of_bonding": 3, "is_polar": false, "nearest_neighbours_Å": {"Mn–Ge": 2.61, "V–Ge": 2.61, "Zr–Ge": 2.78}, "neighbours": {"Zr": "5 Ge (4 at 2.78 and 1 at 2.83 Å), 2 V at 3.19 Å, 2 Mn at 3.19 Å and 8 Zr (4 at 3.38 and 4 at 3.78 Å)", "V": "4 Ge at 2.61 Å, 4 Mn at 2.68 Å and 4 Zr at 3.19 Å [cuboctahedron]", "Mn": "4 Ge at 2.61 Å, 4 V at 2.68 Å and 4 Zr at 3.19 Å [cuboctahedron]", "Ge": "2 V at 2.61 Å, 2 Mn at 2.61 Å and 5 Zr (4 at 2.78 and 1 at 2.83 Å)"}, "shortest_distances_of_other_pairs_Å": {"V–V": 3.78, "Mn–Mn": 3.78, "Ge–Ge": 3.78}, "lowest_mixture_of_other_formulas": [{"formula": "ZrVGe", "space_group": "I4/mmm", "share_of_atoms": 0.5, "formation_energy_eV_per_atom": -0.755, "structure_is_from": "the Materials Project"}, {"formula": "ZrMnGe", "space_group": "P-62m", "share_of_atoms": 0.5, "formation_energy_eV_per_atom": -0.711, "structure_is_by_analogy": true}], "energy_above_that_mixture_meV_per_atom": 15}, "notes_on_the_results": {"notes": ["The formation energy is relative to ω-Zr (lower in r²SCAN than its usual form), bcc V, antiferromagnetic δ-Mn (lower in r²SCAN than its usual form) and diamond Ge."]}, "run_times": {"relaxation_and_ground_state": ["The learned potential PET-OMat, first guess at the structure, which DFT may not use (6 atoms): 9 s on 4 vCPUs (Intel Xeon).", "r²SCAN single point (6 atoms, 100 k-points, spin-polarised): 20 s on 4 vCPUs (AMD EPYC).", "r²SCAN relaxation, 3 runs (spin-polarised): from 13 s (6 atoms, 384 k-points, 6 steps) to 33 s (12 atoms, 200 k-points, 6 steps) on 16 vCPUs (AMD EPYC), summing to 63 s.", "r²SCAN single point, 13 runs (spin-polarised): from 9 s (6 atoms, 294 k-points, light settings) to 34 s (6 atoms, 968 k-points) on 4 vCPUs (AMD EPYC), summing to 4.0 min.", "r²SCAN single point, 6 runs (spin-polarised): from 16 s (12 atoms, 150 k-points, light settings) to 44 s (24 atoms, 144 k-points, light settings) on 16 vCPUs (AMD EPYC), summing to 2.4 min.", "r²SCAN single point with band energies (12 atoms, 484 k-points, bands at 123 k-points, spin-polarised): 34 s on 16 vCPUs (AMD EPYC).", "Together these used 83 vCPU-minutes."]}}